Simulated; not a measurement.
{"formula": "RbLiCl2", "space_group": "Cmcm", "property": "lattice thermal conductivity", "of": {"temperature_K": 300}, "method": {"name": "the phonons' Boltzmann equation with three-phonon, four-phonon and isotope scattering, and wave-like tunnelling between branches, on forces from r²SCAN+rVV10", "program": "The DFT code, phono3py 4.13 and FourPhonon 1.3, with our own scripts for the force constants", "known_error": "In our tests near 300 K, some in PBEsol, crystals that were too anharmonic for this method or had imaginary modes came out at 0.3 to 4 times the measured value."}, "notes": ["The crystal is taken as perfectly ordered, and any mixing of its elements on one kind of site, as in a solid solution, would usually lower the conductivity, and greatly if their masses differ widely.", "An element's sites are numbered in the order in which the structure lists them.", "Wavevectors q are in the reciprocal axes of the conventional cell. After ≡ comes the shortest equivalent one.", "The remaining notes are on the crystal's structure and ground state.", "The gap of a halide in r²SCAN+rVV10 is typically 25 to 35% too narrow, by our tests."], "caution": "Some of these results are doubtful; see the notes after them.", "values": {"conductivity_W_per_m_K": null}, "structure": {"cell": {"a": 4.09, "b": 14.351, "c": 7.098}, "sites": [["Rb", "4c", 0, 0.3705, 0.25], ["Li", "4c", 0, 0.1046, 0.25], ["Cl", "4a", 0, 0, 0], ["Cl", "4c", 0, 0.6907, 0.25]], "relaxed_in": "r²SCAN+rVV10", "starting_structure": "a calculated one from the Materials Project"}, "ground_state": {"method": "r²SCAN+rVV10", "program": "dft", "energy_above_hull_meV_per_atom": 0, "magnetic_order": "none"}, "notes_on_the_results": {"notes": ["The conductivity isn't settled, since at 300 K the calculated widths of its phonons are on average 8.2% of their frequencies, and we trust this perturbation theory only up to 8%. Without four-phonon scattering, whose calculated rates are unsure once they are so high, the mean width would be 3.6%. The fitted force constants give no imaginary phonon.", "The solution itself came to 0.76 W/(m K), as a mean over directions. That and the figures below may be far off, and count as no values. In our tests, crystals that were too anharmonic mostly came out at 0.4 to 0.9 times their measured conductivities, but CuI at 4 times. The force constants were fitted to the forces in 140 randomly displaced supercells, with Born charges found by perturbation theory with r²SCAN.", "By direction, the solution came to 0.91 W/(m K) along a, 0.60 along b and 0.77 along c.", "The heat capacity is 1.48 MJ/(m³ K). In displacements as large as classical thermal motion's, the cubic forces are 30% of the harmonic ones. The strongest bonds set that figure, which says little of a loosely held atom. Over all the modes, most of which carry little heat, the phonons' widths are on average 8.2% of their frequencies, and would be 3.6% without four-phonon scattering. Four-phonon collisions make 33% of the scattering of those that carry the heat.", "Half of the heat is carried by phonons below 51 cm⁻¹, and nine tenths below 178, in a spectrum that reaches 425 and whose widest gap runs from 216 to 305. Half is carried by free paths of over 2.4 nm, in modes that hold 3.1% of the heat capacity. Half is carried by phonons that are faster than 1.8 km/s, and half by those that live longer than 1.6 ps. These medians follow whichever modes still carry the heat, so more scattering can raise them.", "By frequency, in steps of 50 cm⁻¹ from zero, the shares of the heat are 50, 17, 18, 10, 1, 0 and 2%, with 3% above 350. By branch, counted from the lowest at each wavevector, the first 6 carry 19, 20, 11, 5, 3 and 1%, and the other 18 together 40%.", "These are the 8 modes with the largest shares of the heat on this mesh of 1,350 wavevectors, each with its number of equivalent wavevectors, its frequency, speed and lifetime, and their joint share: branch 1 at q = (1/15, 1/5, 0), ×4, 12 cm⁻¹, 1.8 km/s, 56 ps, 2.8%; branch 1 at q = (1/15, 1/5, 1/9), ×8, 15 cm⁻¹, 1.7 km/s, 25 ps, 2.1%; branch 3 at q = (0, 1/5, 0), ×2, 18 cm⁻¹, 3.8 km/s, 17 ps, 1.9%; branch 2 at q = (1/15, 2/5, 0), ×4, 21 cm⁻¹, 2.5 km/s, 17 ps, 1.3%; branch 2 at q = (0, 0, 1/9), ×2, 11 cm⁻¹, 2.0 km/s, 32 ps, 1.2%; branch 2 at q = (0, 1/5, 1/9), ×4, 17 cm⁻¹, 2.5 km/s, 12 ps, 1.1%; branch 3 at q = (0, 1/5, 1/9), ×4, 24 cm⁻¹, 3.3 km/s, 6.5 ps, 1.1%; branch 3 at q = (1/15, 0, 1/9), ×4, 27 cm⁻¹, 3.5 km/s, 5.6 ps, 1.1%. The modes nearest Γ also stand for the longer waves that the mesh misses, so their shares, and those of the lowest frequencies, depend on the mesh. The four-phonon rates are sampled at random, so the lifetime and share of a mode that is scattered mostly that way can be far off.", "It would be 74% higher without four-phonon scattering, 2% higher with one isotope of each element, and 1% lower by relaxation times, which treat every collision as resisting the flow. The rise without four-phonon scattering is more than those collisions' share suggests, partly since it rests on modes with little other scattering, which are sampled coarsely. Tunnelling between modes gives 20% of it, or 0.15 W/(m K), which is left out of the shares of the heat above. Our own correction for the longest sound waves, which phono3py's mesh samples poorly, gives 7% of the conductivity. In grains of 100 nm, whose walls scatter every phonon, it is 0.69 W/(m K), or 91% as much. Of the heat in those grains, tunnelling aside, half is carried below 61 cm⁻¹ and nine tenths below 181, and the lowest three branches carry 45%. With the bulk crystal's tunnelling, the conductivity within such a grain is 0.82 W/(m K) along a, 0.53 along b and 0.71 along c. Tunnelling isn't calculated again for the mean values without four-phonon scattering, with one isotope of each element and in grains, but is held at 0.15 W/(m K).", "By the fitted force constants, the lowest optical mode at Γ is 32 cm⁻¹, moving the atoms mostly along c, with 74% of its kinetic energy on Cl (59% on Cl2 and 15% on Cl1) and 25% on Rb; and the lowest mode of the waves that double the cell, at the zone-boundary point q = (1, 0, 0) ≡ (0, 1, 0), is 19 cm⁻¹, moving the atoms mostly along c, with 73% of its kinetic energy on Rb and 24% on Cl (24% on Cl1). Under 40 cm⁻¹ the fit can be off by tens of cm⁻¹, and can hide a weak instability.", "At 300 K its phonons are strongly damped. Heat then also shifts their frequencies, which is left out, and can change the value by a third or more.", "A separate calculation of its harmonic spectrum, by frozen waves, found no imaginary mode at its own wavevectors."]}, "run_times": {"this_property": ["Drawing of randomly displaced supercells: 1 s on 4 vCPUs (AMD EPYC).", "r²SCAN+rVV10 single point, 104 runs: from 9 s (24 atoms, 2×2×2 k-mesh) to 33 s (40 atoms, 4 k-points) on 4 vCPUs (AMD EPYC), summing to 28 min.", "r²SCAN+rVV10 single point, 40 runs: from 7 s (32 atoms, 2×2×2 k-mesh) to 20 s (40 atoms, 2×2×2 k-mesh) on 16 vCPUs (AMD EPYC), summing to 6.6 min.", "r²SCAN DFPT permittivity and Born charges with their ground state (8 atoms, 48 k-points, further k-points of its own for the field's response): 15 s on 4 vCPUs (AMD EPYC).", "phono3py and FourPhonon, phonon Boltzmann transport with three-phonon scattering and randomly sampled four-phonon processes, after a fit of force constants to given forces (8 atoms, 1,350 three-phonon q-points): 2.7 min on 16 vCPUs (AMD EPYC).", "Together these used 4.3 vCPU-hours."]}}